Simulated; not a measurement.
{"formula": "Ni2HfGa", "space_group": "Fm-3m", "property": "relaxed structure and ground state", "method": {"name": "PBE+D3", "program": "dft", "in_general": "The crystal is relaxed with density functional theory in a plane-wave PAW code, using PBE+D3, with spin. That is PBE, a GGA functional, with the D3(BJ) correction for dispersion forces. DFT starts from a learned potential's guess (PET-MAD or PET-OMat) where that lies near the starting structure, and from the starting structure too where the guess goes far. A few collinear magnetic orders are tried wherever a moment survives, and the relaxation keeps the starting symmetry unless such an order lowers it. All this is at 0 K, for perfectly ordered crystals, without zero-point energy, spin–orbit coupling or a Hubbard U."}, "values": {"volume_Å3_per_atom": 13.66, "density_g_per_cm3": 11.11, "formation_energy_eV_per_atom": -0.58, "band_gap_eV": 0.0, "magnetic_order": "none"}, "structure": {"cell": {"a": 6.023}, "sites": [["Ni", "8c", 0.25, 0.25, 0.25], ["Hf", "4a", 0, 0, 0], ["Ga", "4b", 0.5, 0.5, 0.5]], "relaxed_in": "PBE+D3", "starting_structure": "a measured one from the Crystallography Open Database", "before_relaxation": {"space_group": "Fm-3m", "cell": {"a": 6.045}, "sites": [["Ni", "8c", 0.25, 0.25, 0.25], ["Hf", "4a", 0, 0, 0], ["Ga", "4b", 0.5, 0.5, 0.5]]}}, "measured": ["Measured at an unlisted temperature: a = 6.045 Å (Materials Letters 1, 90, 1983; COD 1523077). The relaxed volume is 1.1% smaller."], "notes_on_the_results": {"notes": ["Relaxed Ni₂HfGa: space group Fm-3m, 4 atoms in the primitive cell, 13.66 Å³ per atom, 11.11 g/cm³", "Neighbours: Ni has 4 Ga at 2.61 Å, 4 Hf at 2.61 Å and 6 Ni at 3.01 Å. Hf has 8 Ni at 2.61 Å and 6 Ga at 3.01 Å. Ga has 8 Ni at 2.61 Å and 6 Hf at 3.01 Å.", "Formation energy: −0.580 eV per atom, from ferromagnetic fcc Ni (space group Fm-3m), hcp Hf (space group P6_3/mmc) and α-Ga (space group Cmce).", "Magnetism: no moments. No lower state came from starting with parallel or opposed spins.", "Band gap (PBE+D3): none, so it is a metal. The density of states at the Fermi level, averaged over about 0.1 eV, is 0.72 per eV per atom."]}, "run_times": {"this_calculation": ["PBE+D3 single point, 15 runs: from 4 s (4 atoms, 8×8×8 k-mesh, spin-polarised, light settings) to 13 s (8 atoms, 256 k-points, spin-polarised, light settings) on 4 vCPUs, summing to 1.7 min.", "PBE+D3 relaxation, 2 runs (4 atoms, 4 steps): 9 s (16×16×16 k-mesh) and 15 s (9×9×9 k-mesh) on 4 vCPUs.", "PBE+D3 single point with band energies (4 atoms, 9×9×9 k-mesh, bands at 145 k-points): 7 s on 4 vCPUs (Intel Xeon).", "s-dftd3, D3 dispersion energies at several volumes (4 atoms): 1 s on 4 vCPUs (AMD EPYC).", "Together these used 9.0 vCPU-minutes."]}}